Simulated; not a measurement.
{"formula": "Fe3Ni4Zn", "space_group": "Pmmm", "property": "Bader charges", "method": {"name": "r²SCAN, with Bader's analysis of the density", "program": "our DFT code", "known_error": "In our tests on over 100 crystals, our DFT code's and VASP's mean charges of an element differed by 0.01 e in the median, and by about 0.3 e at most, in perchlorates, where our DFT code's match a calculation with all the electrons."}, "notes": ["Sites are numbered by element in the order of the structure's list, and are given only where an element's atoms differ by 0.05 e or more.", "A Bader charge is not an oxidation state: in a salt it's usually smaller, and in an alloy it also counts how the atoms share the space.", "Our own script averages the atoms' charges, and gives any maximum of the density on a bond between two like atoms of a non-metal or metalloid to those atoms.", "Electrons between the atoms, as in an electride, count as an atom's unless the density has a maximum there.", "The remaining notes are on the crystal's structure and ground state.", "r²SCAN puts the magnetic metals Cr, Fe and Co too low in energy beside many of their compounds, so one that has been made can seem unstable, most of all where that element is among its competing phases.", "r²SCAN can give a metal moments that are too large, or that the real one lacks, and can choose the wrong order."], "structure": {"cell": {"a": 3.453, "b": 3.63, "c": 7.245}, "sites": [["Fe", "1a", 0, 0, 0], ["Fe", "2r", 0, 0.5, 0.2445], ["Ni", "1f", 0.5, 0.5, 0], ["Ni", "1h", 0.5, 0.5, 0.5], ["Ni", "2s", 0.5, 0, 0.2455], ["Zn", "1c", 0, 0, 0.5]], "relaxed_in": "r²SCAN", "starting_structure": "a calculated one from the Alexandria database"}, "values": {"mean_charges_e": {"Fe": 0.36, "Ni": -0.31, "Zn": 0.17}, "charges_of_unlike_sites_e": {"Fe1": 0.3, "Fe2": 0.39}, "mean_basin_volumes_Å3": {"Fe": 10.7, "Ni": 11.9, "Zn": 11.2}}, "ground_state": {"method": "r²SCAN", "program": "our DFT code", "energy_above_hull_meV_per_atom": 47, "magnetic_order": "ferromagnetic"}, "run_times": {"this_property": ["Our DFT code, r²SCAN single point with Bader charges (8 atoms, 990 k-points, spin-polarised): 39 s on 16 vCPUs (AMD EPYC)."]}}